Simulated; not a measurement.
{"formula": "Sr2CoO4", "space_group": "I4/mmm", "property": "Raman spectrum", "method": {"name": "harmonic modes at Γ, from force constants by displacements in r²SCAN+U", "program": "The DFT code, with our own scripts for the modes and their symmetries", "known_error": "In our tests on 8 metals, half of 23 measured Raman lines were met within 2.1%, but three were 13 to 15% off."}, "notes": ["Only a few kinds of bond are examined in naming a mode's motion, so it may also stretch others.", "The lines' areas aren't calculated.", "Scattering by magnons is left out.", "The k-points can move a metal's low modes far: in our tests a denser mesh raised one by half in one metal, and made a large imaginary one real in another.", "Wavevectors q are in the reciprocal axes of the conventional cell.", "The remaining notes are on the crystal's structure and ground state.", "A real form can lie above another if it is made at high pressure or temperature. DFT can also misrank two forms, as r²SCAN puts rutile above anatase, and hcp Co above bcc.", "r²SCAN+U can choose the wrong magnetic order, or give one to a crystal that really has none."], "caution": "Some of these results are doubtful; see the notes after them.", "values": {"lines_allowed_by_symmetry": 4, "strongest_line_cm-1": null, "strongest_line_percent_of_area": null, "strongest_line_efficiency_1e-9_per_cm_per_sr": null, "total_efficiency_1e-9_per_cm_per_sr": null, "lines": [{"frequency_cm-1": 124, "symmetry": "Eg", "kinetic_energy_and_motion": "Sr 100%"}, {"frequency_cm-1": 208, "symmetry": "A1g", "kinetic_energy_and_motion": "Sr 99%"}, {"frequency_cm-1": 269, "symmetry": "Eg", "kinetic_energy_and_motion": "O 100%"}, {"frequency_cm-1": 515, "symmetry": "A1g", "kinetic_energy_and_motion": "O 99%; stretches Co–O"}], "optical_modes_by_where_symmetry_allows_them": {"Raman": "2A1g + 2Eg", "infrared": "3A2u + 4Eu", "neither Raman nor infrared": "B2u"}}, "structure": {"cell": {"a": 3.884, "c": 12.194}, "sites": [["Sr", "4e", 0, 0, 0.3605], ["Co", "2a", 0, 0, 0], ["O", "4c", 0, 0.5, 0], ["O", "4e", 0, 0, 0.155]], "relaxed_in": "r²SCAN+U (U = 2.3 eV on Co)", "starting_structure": "a calculated one from the Materials Project"}, "ground_state": {"method": "r²SCAN+U", "program": "dft", "energy_above_hull_meV_per_atom": 11, "magnetic_order": "ferromagnetic", "kind_of_order_is_decided_in_this_method": false}, "notes_on_the_results": {"notes": ["In r²SCAN+U the crystal has no gap, so any laser would be in resonance.", "Its harmonic spectrum, by frozen waves, has a mode of 266i cm⁻¹ at q = (1/2, 1/2, 0), so the crystal may distort at 0 K, and all of this is for the undistorted structure. r²SCAN can invent an imaginary mode in a magnetic metal: in our test it gave a stable ferromagnet (hcp Co) a large one, in two programs.", "The remaining notes are on the crystal's structure and ground state.", "Another structure of this formula, one from the Materials Project in space group C2/m, lies 11 meV per atom below the crystal.", "The magnetic order is undecided, since the lowest states are too close to rank with confidence.", "The Co ions lie on a symmetry axis and, by a rough count from the net moment, may have their d level partly filled, and no run started from a Jahn–Teller distortion that alternates from ion to ion. So r²SCAN+U could have missed a gap that needs such a distortion, or an order of the orbitals or charges.", "The crystal comes out as a metal with its U, which suits insulators: a U favours moments, and an order of charges or orbitals that would open a gap can be missed."]}, "run_times": {"this_property": ["r²SCAN+U finite-difference Γ-point phonons with their ground state (7 atoms, 972 k-points, spin-polarised): 3.4 min on 16 vCPUs (Intel Xeon)."]}}